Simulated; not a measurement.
{"material": "amorphous SiO₂/largely crystalline HfO₂ with an oxide layer of Pa, at 3.6×10¹⁴ cations/cm²", "family": "thinner and thicker dipole layers between amorphous silica and largely crystalline hafnia", "design": {"dopant": "Pa", "codopant": null, "share": 50, "cations": 4}, "added_cations_1e14_per_cm2": {"Pa": 3.63}, "method": "Learned potentials made this structure. NEP89 quenched the two films, and PET-MAD relaxed them, and then, with every mass set to 25 u, melted the middle of the stack at 5000 K, held it at 3200 K for 4.5 ps, cooled it to 1400 K in 9 ps and then to 100 K, and relaxed it. r²SCAN at 500 eV (PAW, Γ point, dipole correction) then relaxed it for up to 12 steps, towards 0.12 eV/Å. Atoms tagged 0 stayed where the potentials put them, and those tagged 2 moved as one body. The undoped stacks' and crystalline oxides' values were calculated beforehand in the DFT code, with the same PAW files. A threshold shift is the vacuum step of a blank, which is the same stack with a layer of HfO₂, less this stack's. The blank's layer has as many cations as this one. What HSE06 adds to the blank is taken from a blank with eight. No cell was tested for whether bonds still join the silica to the hafnia.", "check_against_measurements": "At this dose the method failed its check. With La, Al and Y, mean shifts from the blank were 0.165 V off, where predicting no shift gives 0.166, though the three came out in the measured order. From the stack with no layer, which wasn't the check's zero, they were 0.05 V off. The measured values were interpolated or scaled from other doses, and the other elements and quantities are unchecked at this one. No measured shift was compared for Pa.", "limits": "There is no silicon channel, gate metal or fixed charge, and the layer was put at the interface by hand. The potentials have no explicit long-range electrostatics. PET-MAD's energies favour large dipoles more than r²SCAN's do, so it probably exaggerates differences between layers. The slab's free faces can set its gap. The melt's height is fixed by an assumed volume for each oxide, which the added thickness mostly repeats.", "note": "This is one small glass. Its step scatters from glass to glass by 0.6 to 1.2 V, depending on the layer, so only the mean of many is a prediction. A state's shares are as the DFT code divides it among the atoms, and another division would give other shares.", "zero_of_the_shifts": "The blank only adds HfO₂ to HfO₂, which should shift nothing, yet its vacuum step lies 0.21 ± 0.05 V from that of the stack with no layer, for an unknown cause. So the zero of these shifts is unsure by about that much, and those from the blank were mostly more negative than the measured ones.", "threshold_shift_of_all_cells_V": {"mean": -0.233, "standard_error": 0.067, "cells": 126, "mean_from_the_stack_with_no_layer": -0.027}, "r2SCAN": {"vacuum_step_hafnia_less_silica_eV": -1.356, "slab_gap_eV": 2.508, "highest_filled_state_shares": {"Si": 0.0, "O": 0.96, "Hf": 0.04, "Pa": 0.0}, "lowest_empty_state_shares": {"Si": 0.0, "O": 0.12, "Hf": 0.01, "Pa": 0.87}, "threshold_shift_V": 0.175, "largest_force_left_eV_per_angstrom": 0.086, "dopants": {"Pa": {"effective_coordination_number": 5.72, "oxygen_bond_angstrom": 2.201, "share_of_its_oxygens_on_Si": 0.45, "share_of_its_oxygens_on_Hf": 0.5}}, "Si_O_Si_bridges": 42, "oxygens_on_one_Si": 13, "O_O_bonds": 0}, "structure_from_the_learned_potentials": {"cell_angstrom": [10.5, 10.5, 28.0], "elements": "Si O O O O O O O O O Si Si O Si O O O O O Si O O Si Si Si O O Si O O O O O Si Si Si Si O O O Si O Si O O Si O Si O O O O O O O Si Si O O Si O Si Si O O Si O O O O O Si Hf Hf O Hf Hf O O O Hf O Hf O O O O O O O O O O O Hf Hf O O O O O O O O O O O Hf O O O Hf O Hf Hf O Hf O O Hf O Hf Hf O O Hf O O Hf O O Hf Hf O Hf O O O Hf O Hf O O Hf O O Pa O Pa O O O O O O Pa O Pa", "tags": "01001000000011111010000110011010001111010101011010101011001001100001111011121212221222222221112211222112122112121211121212221112211121211112122111111111111111", "positions_angstrom": [[1.001, 0.464, 6.204], [0.88, 9.004, 9.632], [0.733, 9.462, 5.578], [10.414, 1.648, 5.863], [4.259, 10.28, 10.355], [9.079, 9.995, 8.542], [3.467, 5.588, 7.417], [7.79, 6.24, 5.216], [2.524, 7.428, 5.591], [0.857, 7.606, 7.529], [3.625, 1.691, 6.668], [9.263, 5.832, 5.799], [9.622, 0.806, 12.546], [6.245, 1.076, 13.684], [6.58, 1.414, 12.139], [6.62, 4.044, 11.585], [4.585, 7.939, 11.963], [1.061, 4.887, 7.766], [0.445, 1.88, 14.988], [0.24, 6.236, 8.159], [2.949, 3.075, 7.155], [9.174, 3.035, 7.896], [0.988, 7.881, 5.927], [7.851, 5.104, 11.216], [4.192, 6.859, 10.806], [4.939, 6.402, 5.268], [7.831, 2.153, 5.838], [0.427, 1.428, 11.811], [0.377, 6.369, 9.8], [4.55, 7.909, 7.348], [3.995, 5.4, 11.513], [6.599, 3.22, 7.896], [0.977, 0.293, 7.81], [2.572, 4.368, 8.029], [8.851, 10.285, 13.554], [0.126, 10.297, 9.082], [0.923, 7.832, 10.729], [7.579, 8.986, 10.363], [10.41, 6.859, 5.207], [7.501, 6.671, 11.543], [3.802, 6.824, 6.383], [7.821, 2.316, 10.074], [9.294, 2.764, 6.272], [8.046, 4.833, 9.604], [5.089, 1.95, 6.0], [8.292, 8.109, 11.528], [2.665, 4.03, 9.594], [7.906, 3.385, 8.873], [2.651, 6.764, 15.89], [3.947, 0.714, 7.902], [1.776, 1.026, 12.822], [9.305, 6.053, 7.423], [0.337, 0.875, 10.294], [6.349, 5.993, 7.378], [2.562, 7.075, 10.428], [6.486, 2.512, 10.993], [7.565, 9.588, 8.872], [6.233, 4.165, 5.442], [1.64, 8.636, 12.105], [6.339, 5.727, 5.772], [6.504, 0.295, 8.646], [4.966, 0.714, 9.211], [1.909, 1.899, 14.32], [2.498, 0.951, 5.756], [7.126, 8.416, 7.853], [6.422, 2.822, 6.309], [9.533, 4.225, 5.547], [9.213, 4.831, 12.036], [5.298, 7.019, 9.597], [0.129, 4.106, 19.042], [5.21, 2.141, 10.031], [5.906, 7.376, 8.084], [1.971, 2.925, 18.706], [5.446, 0.128, 18.623], [7.902, 7.087, 17.988], [8.743, 7.007, 22.365], [2.916, 0.178, 17.099], [1.739, 8.262, 20.78], [4.816, 9.874, 16.77], [1.742, 0.287, 20.975], [3.492, 9.674, 21.264], [5.241, 8.262, 20.782], [0.272, 5.353, 17.276], [10.495, 5.858, 22.788], [3.491, 3.051, 22.735], [8.742, 5.535, 20.979], [10.492, 8.297, 22.737], [5.24, 3.011, 20.779], [6.988, 3.05, 22.734], [6.991, 8.3, 22.74], [3.493, 0.61, 22.789], [6.785, 8.03, 15.463], [6.815, 3.515, 16.965], [6.712, 9.232, 19.14], [3.492, 4.422, 21.264], [10.492, 9.672, 21.267], [2.517, 3.398, 13.976], [6.52, 1.819, 18.754], [10.492, 3.049, 22.733], [6.991, 0.61, 22.793], [1.742, 3.012, 20.779], [1.414, 9.533, 16.342], [9.013, 4.747, 17.068], [3.492, 5.86, 22.791], [0.064, 7.298, 16.861], [8.741, 8.262, 20.782], [5.244, 0.286, 20.975], [8.375, 3.358, 18.338], [3.834, 1.818, 18.159], [5.241, 5.536, 20.976], [5.745, 2.426, 14.384], [6.991, 9.672, 21.269], [1.897, 4.085, 17.098], [1.743, 7.007, 22.362], [5.234, 3.393, 18.374], [1.174, 5.977, 12.919], [9.622, 5.298, 13.939], [8.741, 0.286, 20.98], [3.601, 9.916, 19.078], [5.242, 1.757, 22.362], [4.799, 5.74, 14.792], [8.742, 1.758, 22.364], [5.241, 7.007, 22.365], [6.99, 5.861, 22.789], [7.657, 0.579, 14.346], [6.145, 4.132, 15.232], [3.509, 4.214, 19.197], [10.492, 0.61, 22.789], [1.743, 1.759, 22.362], [9.014, 9.712, 17.162], [9.202, 1.915, 17.43], [10.274, 0.601, 16.483], [6.99, 4.423, 21.264], [1.268, 1.182, 17.872], [10.493, 4.423, 21.263], [6.77, 4.723, 19.186], [0.657, 5.114, 15.268], [5.058, 7.026, 17.646], [8.628, 8.004, 16.44], [1.744, 5.537, 20.972], [2.928, 4.749, 15.45], [3.488, 8.301, 22.734], [8.741, 3.011, 20.78], [6.334, 7.111, 19.063], [3.12, 8.749, 14.335], [4.419, 3.978, 16.53], [4.809, 7.805, 15.635], [7.844, 4.807, 14.515], [1.903, 4.811, 11.406], [9.882, 7.898, 11.424], [9.925, 9.774, 14.675], [8.091, 9.042, 12.846], [9.529, 7.188, 14.52], [0.677, 3.019, 11.731], [2.924, 1.135, 15.321], [3.508, 9.703, 12.325], [5.106, 10.424, 13.593], [1.106, 7.965, 14.855]]}, "structure_after_r2SCAN": {"cell_angstrom": [10.5, 10.5, 28.0], "elements": "Si O O O O O O O O O Si Si O Si O O O O O Si O O Si Si Si O O Si O O O O O Si Si Si Si O O O Si O Si O O Si O Si O O O O O O O Si Si O O Si O Si Si O O Si O O O O O Si Hf Hf O Hf Hf O O O Hf O Hf O O O O O O O O O O O Hf Hf O O O O O O O O O O O Hf O O O Hf O Hf Hf O Hf O O Hf O Hf Hf O O Hf O O Hf O O Hf Hf O Hf O O O Hf O Hf O O Hf O O Pa O Pa O O O O O O Pa O Pa", "tags": "01001000000011111010000110011010001111010101011010101011001001100001111011121212221222222221112211222112122112121211121212221112211121211112122111111111111111", "positions_angstrom": [[1.001, 0.464, 6.204], [0.829, 8.998, 9.643], [0.733, 9.462, 5.578], [10.414, 1.648, 5.863], [4.258, 10.242, 10.323], [9.079, 9.995, 8.542], [3.467, 5.588, 7.417], [7.79, 6.24, 5.216], [2.524, 7.428, 5.591], [0.857, 7.606, 7.529], [3.625, 1.691, 6.668], [9.263, 5.832, 5.799], [9.488, 0.858, 12.32], [6.214, 0.931, 13.554], [6.545, 1.238, 12.0], [6.567, 3.944, 11.605], [4.493, 7.961, 11.975], [1.061, 4.887, 7.766], [0.271, 1.982, 14.723], [0.24, 6.236, 8.159], [2.949, 3.075, 7.155], [9.174, 3.035, 7.896], [0.988, 7.881, 5.927], [7.798, 5.027, 11.279], [4.16, 6.889, 10.781], [4.939, 6.402, 5.268], [7.831, 2.153, 5.838], [0.314, 1.508, 11.646], [0.385, 6.347, 9.804], [4.55, 7.909, 7.348], [3.959, 5.422, 11.46], [6.599, 3.22, 7.896], [0.977, 0.293, 7.81], [2.572, 4.368, 8.029], [8.799, 10.29, 13.33], [0.111, 10.284, 9.047], [0.897, 7.81, 10.725], [7.551, 8.919, 10.323], [10.41, 6.859, 5.207], [7.462, 6.606, 11.542], [3.802, 6.824, 6.383], [7.812, 2.284, 10.049], [9.294, 2.764, 6.272], [8.056, 4.797, 9.67], [5.089, 1.95, 6.0], [8.248, 8.036, 11.484], [2.664, 4.031, 9.595], [7.906, 3.385, 8.873], [2.636, 6.87, 15.659], [3.947, 0.714, 7.902], [1.664, 1.084, 12.61], [9.305, 6.053, 7.423], [0.324, 0.934, 10.161], [6.349, 5.993, 7.378], [2.553, 7.143, 10.384], [6.466, 2.435, 10.95], [7.565, 9.588, 8.872], [6.233, 4.165, 5.442], [1.559, 8.681, 12.09], [6.339, 5.727, 5.772], [6.504, 0.295, 8.646], [4.965, 0.693, 9.187], [1.753, 1.959, 14.087], [2.498, 0.951, 5.756], [7.126, 8.416, 7.853], [6.422, 2.822, 6.309], [9.533, 4.225, 5.547], [9.094, 4.725, 12.198], [5.293, 7.046, 9.604], [-0.188, 4.082, 18.658], [5.171, 2.124, 9.998], [5.906, 7.376, 8.084], [1.84, 2.81, 18.328], [5.262, -0.041, 18.258], [7.819, 6.821, 17.707], [8.538, 6.849, 21.975], [2.714, 0.056, 16.777], [1.534, 8.103, 20.39], [4.627, 9.775, 16.417], [1.537, 0.129, 20.585], [3.286, 9.516, 20.874], [5.036, 8.104, 20.392], [0.187, 5.391, 17.065], [10.29, 5.699, 22.398], [3.286, 2.892, 22.345], [8.537, 5.377, 20.588], [10.287, 8.139, 22.347], [5.035, 2.853, 20.389], [6.783, 2.891, 22.344], [6.786, 8.142, 22.35], [3.288, 0.452, 22.399], [6.679, 8.004, 15.217], [6.681, 3.523, 16.587], [6.532, 9.056, 18.734], [3.287, 4.264, 20.874], [10.287, 9.514, 20.876], [2.357, 3.464, 13.705], [6.274, 1.657, 18.293], [10.287, 2.891, 22.343], [6.786, 0.452, 22.403], [1.537, 2.854, 20.389], [1.203, 9.473, 16.062], [9.099, 4.582, 16.33], [3.287, 5.702, 22.401], [-0.065, 7.309, 16.655], [8.536, 8.104, 20.392], [5.039, 0.128, 20.584], [8.272, 3.389, 17.86], [3.586, 1.731, 17.817], [5.036, 5.378, 20.585], [5.593, 2.272, 14.15], [6.786, 9.514, 20.878], [1.715, 4.086, 16.806], [1.538, 6.849, 21.972], [5.074, 3.257, 18.013], [1.265, 6.159, 12.742], [9.303, 5.133, 14.13], [8.536, 0.127, 20.589], [3.375, 9.795, 18.688], [5.037, 1.599, 21.972], [4.569, 5.679, 14.452], [8.536, 1.6, 21.974], [5.036, 6.849, 21.974], [6.785, 5.703, 22.398], [7.667, 0.571, 14.229], [5.844, 4.053, 14.899], [3.347, 4.101, 18.83], [10.287, 0.452, 22.399], [1.538, 1.601, 21.972], [8.841, 9.663, 16.824], [8.993, 1.842, 17.111], [10.1, 0.539, 16.151], [6.785, 4.265, 20.874], [1.066, 1.114, 17.505], [10.288, 4.265, 20.873], [6.592, 4.582, 18.813], [0.689, 5.4, 15.036], [4.977, 6.916, 17.26], [8.471, 7.906, 16.224], [1.539, 5.379, 20.582], [2.77, 4.842, 15.189], [3.283, 8.143, 22.344], [8.536, 2.853, 20.39], [6.18, 6.934, 18.716], [2.981, 8.839, 14.177], [4.218, 3.9, 16.218], [4.714, 7.779, 15.261], [7.405, 5.035, 14.322], [1.888, 4.812, 11.37], [9.842, 7.854, 11.408], [9.957, 9.751, 14.331], [7.996, 9.03, 12.741], [9.34, 7.104, 14.367], [0.558, 3.094, 11.562], [2.763, 1.146, 15.032], [3.436, 9.75, 12.252], [5.127, 10.226, 13.514], [0.966, 7.882, 14.546]]}, "run_times": ["melt and quench of 2 cells with the learned potential PET-MAD, 64 runs (158 atoms): 2,570 to 5,644 s each on 4 vCPUs (AMD EPYC, Intel Xeon).", "r²SCAN relaxation, 128 runs (158 atoms): 248 to 4,506 s each on 16 vCPUs (AMD EPYC, Intel Xeon).", "HSE06 single point, 4 runs (158 atoms): 393 to 903 s each on 16 vCPUs (AMD EPYC, Intel Xeon)."]}